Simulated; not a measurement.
{"step": "AlHBr2* → AlBr2* + H*", "face": "Mo(110)", "about": "Part of a network of reactions for the thermal atomic layer deposition of Mo on itself. The slab was cut from the crystal at rev-vdW-DF2's lattice (a = 3.149 Å), and is 6.7 Å thick, with its lowest 50% of atoms held. In rev-vdW-DF2's tests of this slab with Cl, CO and an adatom, a finer k-mesh than the energies' moved an energy of adsorption by up to 0.03 eV (1.5%), a wider cell (where the site was the same) by 0.02 eV (0.8%), and more held layers by 0.02 eV (0.9%), where the percentages are of those energies' mean size. ", "method": "Plane-wave PAW DFT in our DFT code. rev-vdW-DF2 made the structures and vibrations, from starts that learned potentials proposed, and r²SCAN+rVV10, optB88-vdW and RPBE are single points on those structures. optB88-vdW is close kin to rev-vdW-DF2, so their agreement shows little, and RPBE has no dispersion, so it binds large fragments too weakly. A star marks what is adsorbed. Each fragment is alone in its cell on a clean face, where a film that grows is crowded and rough. Energies are electronic, with no zero-point energy unless they say so. The slab is Mo64, with its lowest 32 atoms held, in a cell of 1.12 nm² by 22.5 Å, with a dipole correction. Its k-mesh is 2×2 shifted for structures and 3×3 for energies, which are extrapolated from a Gaussian smearing of 0.2 eV. Each energy had a search for lower electronic states. rev-vdW-DF2's also tested for a magnet, and the other methods have spin only where it found one. Wavenumbers are with the slab held still, so by the reduced mass the stretch of a bond to one of its atoms is too low, by up to about half where that atom is much the lighter. Reactants and products are each at their lowest found, and apart, from runs that aren't among those timed here. Free molecules and solids were relaxed in rev-vdW-DF2 too, in cells and meshes of their own, and each method has one cutoff for them and the slab. Atoms count as bonded within 1.22 times the sum of their covalent radii plus 0.1 Å, and hollows of different stacking aren't told apart.", "search": "The learned potential PET-MAD began 18 scans and 40 guesses with the bonds half made, and refined the lowest, which it also tried at 24 other places. Another learned potential climbed from 32 copies of the lowest tops. DFT tried 3 of the lowest paths, and a lower one may exist. Moves between sites and conformers are taken to be faster than the step. One calculator jumped between all these structures, which is the likely cause of any warning on its trajectory's energy.", "known_errors": ["Against 15 barriers of small molecules on Ru, Rh, Ir and NiAl, derived from measurements (three are those of functionals that match molecular beams, one of them RPBE), the mean absolute error was 0.41 eV (46% of the mean size) in rev-vdW-DF2, 0.50 (55%) in r²SCAN+rVV10, 0.35 (39%) in optB88-vdW and 0.16 (18%) in RPBE. On average rev-vdW-DF2 put the 7 from the gas 0.56 eV (77%) too low, the 5 splittings on the surface 0.29 eV (31%) too low and the 3 recombinations 0.28 eV (22%) too high. In rev-vdW-DF2, 29 differences between them of over 0.2 eV (0.87 on average) were 58% off, and 86% had the right sign. So rev-vdW-DF2 missed our pass mark (0.2 eV and 25%, with differences under 50% off and 85% right in sign). RPBE met it. Trends between faces are barely tested. No measured case had a halogen, a precursor or a large ligand, or was on Mo or a silicide.", "In all 26 whole reactions that were checked against tabulated enthalpies (of metal halides, carbonyls and RuO₄), all four methods put the way from the gaseous precursor to the film too far uphill, by a mean 1.6 to 1.9 eV a molecule (47% to 57% of the mean size). Their spread doesn't show this error, and how it's shared among the steps is unknown.", "A random 162 steps were searched again on PET-MAD alone, about three times as hard and from another seed. In rev-vdW-DF2 its top was over 0.1 eV lower (about 14% of a typical barrier) in 24, and that much higher in 11. Only 10 of the lower ones were converged saddles that lead to the products, and those were at most 0.5 eV lower.", "As a test of the program alone, VASP made r²SCAN+rVV10 single points on the same structures for 1099 steps of smaller fragments without spin. Its barriers differed from our DFT code's by a mean 0.004 eV (0.6% of their mean size), and by at most 0.03."], "outcome": "The top is a saddle that was converged on DFT's forces, with a negative curvature along its mode. DFT relaxations from its two sides gave the structures before and after it. Those could stop at 0.05 eV/Å, so either may be a shelf and no true minimum.", "top_above_the_reactants_eV": {"rev-vdW-DF2": 0.1, "r²SCAN+rVV10": 0.1, "optB88-vdW": 0.11, "RPBE": 0.08, "range": "0.03 eV, of values near zero (0.01 eV without RPBE)"}, "top_above_the_free_molecule_eV": {"rev-vdW-DF2": -2.82, "r²SCAN+rVV10": -3.13, "optB88-vdW": -2.75, "RPBE": -1.88, "range": "1.25 eV, 47% of their mean size (0.38 eV without RPBE)", "signs": "agree"}, "reaction_energy_eV": {"rev-vdW-DF2": -0.07, "r²SCAN+rVV10": -0.06, "optB88-vdW": -0.05, "RPBE": -0.09, "range": "0.04 eV, of values near zero (0.02 eV without RPBE)", "signs": "agree"}, "rates": {"about": "By transition-state theory, at kT/h over the highest in free energy of the top and the two sides, with no tunnelling, diffusion or count of equivalent paths. Where two fragments meet, a constant is per site, and is to be multiplied by both coverages. The adsorbate's atoms vibrate harmonically on a rigid slab, with imaginary modes and those under 50 cm⁻¹ raised to that, which understates the entropy of what is loosely bound.", "°C": [200, 300, 400], "forward": {"rev-vdW-DF2_zero_point_change_to_the_top_eV": -0.05, "rev-vdW-DF2_prefactor_over_the_top_at_300_°C_per_s": "1.2e+13", "log10_rate_constant_per_s": {"rev-vdW-DF2": [12.6, 12.7, 12.8], "r²SCAN+rVV10": [12.5, 12.7, 12.8], "optB88-vdW": [12.4, 12.6, 12.7], "RPBE": [12.7, 12.8, 12.9], "range": [0.3, 0.2, 0.2], "range_without_RPBE": [0.2, 0.1, 0.1]}}, "backward": {"rev-vdW-DF2_zero_point_change_to_the_top_eV": -0.04, "rev-vdW-DF2_prefactor_over_the_top_at_300_°C_per_s": "7.7e+12", "log10_rate_constant_per_s": {"rev-vdW-DF2": [11.5, 11.8, 12.0], "r²SCAN+rVV10": [11.5, 11.8, 12.0], "optB88-vdW": [11.5, 11.8, 12.0], "RPBE": [11.4, 11.7, 12.0], "range": [0.1, 0.1, 0.0], "range_without_RPBE": [0.0, 0.0, 0.0]}}, "from_the_gas": {"about": "Of an ideal gas that is trapped at every collision, and then either leaves or takes this step, on 15 sites a nm².", "collisions_per_site_and_s_at_10_Pa": [5900.0, 5400.0, 4900.0], "log10_chance_per_collision": {"rev-vdW-DF2": [0.0, 0.0, 0.0], "r²SCAN+rVV10": [0.0, 0.0, 0.0], "optB88-vdW": [0.0, 0.0, 0.0], "RPBE": [0.0, 0.0, 0.0], "range": [0.0, 0.0, 0.0], "range_without_RPBE": [0.0, 0.0, 0.0]}}}, "in_rev-vdW-DF2": {"apart": {"AlHBr2*": "Al to 4 Mo; Br to 1 Mo (×2); H to 1 Mo", "AlBr2*": "Al to 4 Mo; Br to 1 Mo (×2)", "H*": "H to 3 Mo"}, "along_the_path": {"before": {"eV_against_the_top_on_the_structures_mesh": -0.07, "parting_Al1–H4_Å": 1.78, "bonded": "Al to 4 Mo; Br to 1 Mo (×2); H to 1 Mo"}, "top": {"eV_against_the_top_on_the_structures_mesh": 0.0, "parting_Al1–H4_Å": 2.04, "bonded": "Al to 4 Mo; Br to 1 Mo (×2); H to 1 Mo"}, "after": {"eV_against_the_top_on_the_structures_mesh": -0.19, "parting_Al1–H4_Å": 3.4, "bonded": "Al to 4 Mo; Br to 1 Mo (×2); H to 3 Mo"}}, "at_the_top": {"bonds_to_the_slab_Å": {"Al1–Mo(s)": [2.54, 2.74, 2.95, 2.97], "Br2–Mo(s)": [2.95], "Br3–Mo(s)": [2.91], "H4–Mo(s)": [1.82]}, "own_bonds_Å": {"Al1–Br2": 2.38, "Al1–Br3": 2.38}, "bader_charge_e": -0.29, "bader_charges_e": {"Al1": 1.61, "Br2": -0.71, "Br3": -0.7, "H4": -0.49}, "work_function_eV": {"clean": 4.84, "with_it": 4.84}, "d_band_centre_of_the_bonded_atoms_when_clean_eV": -0.21, "largest_move_of_a_slab_atom_Å": 0.13, "wavenumbers_cm-1": "449i 23 36 44 63 68 137 157 337 359 518 1545", "structure_Å": "Al1 0.00 0.00 2.01; Br2 -1.82 1.09 3.08; Br3 1.54 -1.53 2.99; H4 1.65 1.12 1.56; Mo(s) -1.10 -1.43 -0.05; Mo(s) -1.98 1.18 0.13; Mo(s) 1.68 -1.48 0.08; Mo(s) 0.80 1.27 -0.04"}}, "notes": ["No barrier was sought between the gas and its adsorbed state."], "run_times": ["a search for a fragment's poses with the learned potential PET-MAD (68 atoms): 271 s on 16 vCPUs (AMD EPYC).", "a search for a step's saddles with the learned potential PET-MAD (68 atoms): 664 s on 16 vCPUs (AMD EPYC).", "rev-vdW-DF2 search for a saddle and its ends in our DFT code, with the learned potential PET-MAD choosing the steps, 2 runs (68 atoms): 695 to 1,355 s each on 16 vCPUs (AMD EPYC, Intel Xeon).", "rev-vdW-DF2 relaxation of a slab in our DFT code (64 atoms): 29 s on 16 vCPUs (AMD EPYC).", "rev-vdW-DF2 single point on a slab in our DFT code, with a search for lower electronic states, 3 runs (64 to 68 atoms): 19 to 242 s each on 16 vCPUs (AMD EPYC).", "r²SCAN+rVV10 single point on a slab in our DFT code, with a search for lower electronic states, 2 runs (64 to 68 atoms): 122 to 123 s each on 16 vCPUs (AMD EPYC).", "optB88-vdW single point on a slab in our DFT code, with a search for lower electronic states, 2 runs (64 to 68 atoms): 34 to 37 s each on 16 vCPUs (AMD EPYC).", "RPBE single point on a slab in our DFT code, with a search for lower electronic states, 2 runs (64 to 68 atoms): 32 to 36 s each on 16 vCPUs (AMD EPYC).", "searches for saddles and their ends with a learned potential, and not DFT (68 atoms): 27 s on one shared H100.", "rev-vdW-DF2 force constants of an adsorbate by finite differences in our DFT code (68 atoms): 1,056 s on 16 vCPUs (Intel Xeon)."]}